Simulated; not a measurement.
{"formula": "FeRh6B3", "space_group": "Cm", "property": "electric field gradients and quadrupole couplings", "method": {"name": "r²SCAN", "program": "dft", "known_error": "In our tests on 74 crystals, none a known magnet or with a U, 83 quadrupole couplings lay typically 10% from the measured ones, but small ones can be far off, and in four salts with nearly degenerate d orbitals Fe's Mössbauer splittings were mostly 1.6 to 3 times too large."}, "notes": ["The gradients are for atoms at rest. Vzz is the tensor's principal value of largest size. A coupling is the size of eQVzz/h, for the isotope's tabulated quadrupole moment Q (Stone, IAEA, INDC(NDS)-0833, 2021). A site's number counts its element's sites in the structure's order.", "The gradients are those of the magnetic state, whose order, uneven filling of the orbitals or slight distortion can give a site a gradient or an asymmetry that the structure's symmetry forbids. Where it makes a site's atoms differ, the largest is given. An NQR line leaves out the hyperfine field of that order, which would split it.", "The remaining notes are on the crystal's structure and ground state.", "r²SCAN puts the magnetic metals Cr, Fe and Co too low in energy beside many of their compounds, so one that has been made can seem unstable, most of all where that element is among its competing phases.", "r²SCAN can give a metal moments that are too large, or that the real one lacks, and can choose the wrong order."], "caution": "Some of these results are doubtful; see the notes after them.", "structure": {"cell": {"a": 12.899, "b": 7.45, "c": 4.749, "beta": 90.16}, "sites": [["Fe", "4b", 0, 0.1782, 0], ["Rh", "2a", 0.061, 0, 0.4881], ["Rh", "2a", 0.1763, 0, 0.9716], ["Rh", "2a", 0.2714, 0, 0.4767], ["Rh", "2a", 0.3973, 0, 0.0049], ["Rh", "2a", 0.6016, 0, 0.8228], ["Rh", "2a", 0.8585, 0, 0.2965], ["Rh", "4b", 0.1656, 0.3124, 0.3073], ["Rh", "4b", 0.2941, 0.312, 0.8212], ["Rh", "4b", 0.4604, 0.1909, 0.494], ["B", "2a", 0.5396, 0, 0.2299], ["B", "2a", 0.9117, 0, 0.7085], ["B", "4b", 0.1369, 0.2221, 0.7115], ["B", "4b", 0.3254, 0.2146, 0.2269]], "relaxed_in": "r²SCAN", "starting_structure": "a calculated one from the Materials Project"}, "values": {"sites": {"Fe": {"Vzz_1e21_V_per_m2": -1.5, "asymmetry": 0.85}, "Rh1": {"Vzz_1e21_V_per_m2": -0.99, "asymmetry": 0.46}, "Rh2": {"Vzz_1e21_V_per_m2": 1.46, "asymmetry": 0.37}, "Rh3": {"Vzz_1e21_V_per_m2": 1.89, "asymmetry": 0.4}, "Rh4": {"Vzz_1e21_V_per_m2": -2.09, "asymmetry": 0.23}, "Rh5": {"Vzz_1e21_V_per_m2": -1.9, "asymmetry": 0.29}, "Rh6": {"Vzz_1e21_V_per_m2": -1.93, "asymmetry": 0.77}, "Rh7": {"Vzz_1e21_V_per_m2": 1.78, "asymmetry": 0.89}, "Rh8": {"Vzz_1e21_V_per_m2": 2.79, "asymmetry": 0.17}, "Rh9": {"Vzz_1e21_V_per_m2": -2.17, "asymmetry": 0.23}, "B1": {"Vzz_1e21_V_per_m2": -0.52, "asymmetry": 0.46, "Vzz_axis": "at 39° to its shortest bond (to Rh)", "isotope": "11B", "quadrupole_coupling_size_MHz": 0.513, "highest_NQR_line_MHz": 0.265}, "B2": {"Vzz_1e21_V_per_m2": 0.4, "asymmetry": 0.83, "Vzz_axis": "along b", "isotope": "11B", "quadrupole_coupling_size_MHz": 0.389, "highest_NQR_line_MHz": 0.216}, "B3": {"Vzz_1e21_V_per_m2": -0.64, "asymmetry": 0.7, "Vzz_axis": "at 32° to its shortest bond (to Rh)", "isotope": "11B", "quadrupole_coupling_size_MHz": 0.625, "highest_NQR_line_MHz": 0.337}, "B4": {"Vzz_1e21_V_per_m2": -0.61, "asymmetry": 0.18, "Vzz_axis": "at 33° to its shortest bond (to Rh)", "isotope": "11B", "quadrupole_coupling_size_MHz": 0.595, "highest_NQR_line_MHz": 0.299}}}, "ground_state": {"method": "r²SCAN", "program": "dft", "energy_above_hull_meV_per_atom": 40, "magnetic_order": "ferromagnetic"}, "notes_on_the_results": {"notes": ["By Löwdin's projections, B1's p orbital along the axis of Vzz holds 0.88 electrons, and the two across it 0.83 each on average; B3's p orbital along the axis of Vzz holds 0.88 electrons, and the two across it 0.84 each on average; B4's p orbital along the axis of Vzz holds 0.88 electrons, and the two across it 0.83 each on average. These counts move charge from anions to cations, so they compare only between sites with like neighbours, and to about 0.03 electron. In our tests an imbalance of under 0.2 electron followed the gradient poorly.", "At Fe, Rh1, Rh2, Rh3, Rh4, Rh5, Rh6, Rh7, Rh8 and Rh9, a coarser mesh of k-points may change the gradient by up to a quarter, or by 0.04 × 10²¹ V/m² where it is small.", "Where the asymmetry is near 1, Vzz's sign and axis say little."]}, "run_times": {"this_property": ["r²SCAN single point with electric field gradients, 2 runs (20 atoms, spin-polarised): 2.8 min (384 k-points) and 5.8 min (840 k-points) on 16 vCPUs (Intel Xeon).", "r²SCAN single point (20 atoms, 384 k-points, spin-polarised): 3.7 min on 16 vCPUs (Intel Xeon).", "Together these used 3.3 vCPU-hours."]}}